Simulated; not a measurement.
{"formula": "Cu2HgGeS4", "space_group": "Pmn2_1", "property": "point defect", "of": {"defect": "F on S's site", "site": ["S", "4b", 0.2297, 0.8446, 0.1382]}, "method": {"name": "HSE06 supercell at one k-point, with the atoms held where r²SCAN left them after a search in PBEsol, and corrected for its size", "program": "VASP 6.6.1, with our DFT code for the band gap and the permittivities, and pydefect 0.10.1 for the correction", "known_error": "Twenty donors' levels were 0.13 eV from measured ones on average, but the eight deeper than 0.1 eV were 0.3 off and the worst 1.2."}, "notes": ["Charges from +1 to −3 were calculated, in a supercell of 64 atoms whose images lie 11.9 Å apart. There, at one mean-value k-point, away from Γ, VASP relaxed 21 defect structures with PBEsol, and then, with r²SCAN, the best at each charge that the defect held. A relaxation stops, often at its first step in the second functional, once it is predicted to gain under 4 meV more in the first or 8 meV in the second, and that gain is counted. One that runs out of steps may have up to 50 meV left. The size correction (after Kumagai and Oba) uses a static permittivity of 11.6 to 15.2 by axis, from our DFT code's perturbation theory with r²SCAN. That functional gives this crystal a direct gap of only 0.36 eV, so the permittivity is a rough one, from a coarse k-mesh that avoids the points of high symmetry. Of three sites it is on the one that is lowest at a charge of +1, by 0.11 and 0.28 eV in PBEsol. Its other charges were started only there, and on another site its levels may differ.", "Only the nearest neighbours are listed, so longer bonds may be left out.", "A shallow level's depth isn't the hybrid's own, since the model takes its mass and permittivity from the study in r²SCAN.", "The remaining notes are on the crystal's structure and ground state.", "r²SCAN puts Cu's and Ag's filled d levels too high, so such a compound's gap is typically 0.6 to 1.1 eV too narrow, and can close."], "caution": "Some of these results are doubtful; see the notes after them.", "structure": {"cell": {"a": 7.704, "b": 6.544, "c": 6.316}, "sites": [["Cu", "4b", 0.2495, 0.1698, 0], ["Hg", "2a", 0, 0.3448, 0.4947], ["Ge", "2a", 0, 0.6776, 0.0033], ["S", "2a", 0, 0.3432, 0.091], ["S", "2a", 0, 0.7088, 0.6479], ["S", "4b", 0.2297, 0.8446, 0.1382]], "relaxed_in": "r²SCAN", "starting_structure": "a calculated one from the Materials Project"}, "values": {"host_band_gap_eV": 1.19, "stable_charges": [1, 0], "transition_levels": [{"charges": "+1/0", "above_valence_band_eV": 1.18, "below_conduction_band_eV": 0.01, "kind": "shallow donor"}]}, "ground_state": {"method": "r²SCAN", "program": "our DFT code", "energy_above_hull_meV_per_atom": 1, "magnetic_order": "none"}, "notes_on_the_results": {"notes": ["VASP then ran HSE06 on three of the defect's structures and on the perfect cell, with the atoms held. Those are the states that were stable in r²SCAN or might become so, and the hybrid hasn't tested any other charge. The valence-band top is the perfect cell's highest level, moved by r²SCAN's step from its k-point to the true top, and the gap of 1.2 eV is HSE06's by our DFT code. These values leave out spin–orbit coupling, which narrows the ground state's gap by 0.02 eV.", "As the Fermi level rises through the gap, the defect's charge goes from +1 to 0. (+1/0) is shallow: no deeper state of its electron was found, and a hydrogen-like model with a calculated band mass of 0.13 free-electron masses binds it by roughly 0.01 eV. No negative state was found to be stable in the gap (though the crossing (+1/−1) lies only 0.01 eV inside the conduction band).", "Counting from the valence-band top, the study from r²SCAN's energies, in the same gap, has (+1/−1) at 1.01 eV.", "At a charge of +1, it has 1 Ge at 1.78 Å, where S had 1 Ge at 2.25 Å, 2 Cu at 2.30 Å and 1 Hg at 2.59 Å (of which 2 Cu are now 3.22 to 3.30 Å away and 1 Hg is now 3.13 Å away), and lies 0.6 Å off the site.", "Another form of this crystal is 2 meV per atom lower, so this one may be unstable to a distortion that this supercell can't hold."]}, "run_times": {"this_property": ["Our DFT code, r²SCAN single point (16 atoms, 36 k-points): 14 s on 4 vCPUs (AMD EPYC).", "Our DFT code, HSE06 single point with band energies (16 atoms, 54 k-points, bands at 1 k-point): 3.7 min on 16 vCPUs (AMD EPYC).", "Our DFT code, r²SCAN single point with band energies (16 atoms, 64 k-points, bands at 4 k-points): 24 s on 4 vCPUs (AMD EPYC).", "Our DFT code, r²SCAN DFPT permittivity and Born charges with their ground state (16 atoms, 36 k-points): 5.1 min on 16 vCPUs (AMD EPYC).", "Our DFT code, r²SCAN DFPT Γ-point phonons with their ground state (16 atoms, 36 k-points): 39 min on 16 vCPUs (AMD EPYC).", "pydefect, finite-size charge corrections, 25 runs: 1 to 3 s each on 4 vCPUs, summing to 50 s.", "Its runs, timed or not, include those on the perfect crystal, and the semilocal search for the defect's structures."]}}